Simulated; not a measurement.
{"formula": "Co3Se8", "space_group": "R-3", "property": "magnetic ordering temperature, exchange couplings and magnons", "method": {"name": "r²SCAN linear response, with a classical Monte Carlo", "program": "The DFT code and UppASD 6.0.2"}, "notes": ["The spins are turned slightly, with all the electrons free to relax, and the energy is mapped on E = −Σ J e·e over pairs of unit vectors, so a positive J favours parallel spins.", "The Curie–Weiss temperature is much rougher than an ordering temperature, and can have the wrong sign where couplings compete.", "A coupling's neighbours are the number of such pairs that an atom of its first site has, on average.", "The remaining notes are on the crystal's structure and ground state.", "Without a U, r²SCAN can turn an insulating sulfide or selenide with moments into a metal, as r²SCAN did GaV₄S₈ in our tests, though most such metals had no gap in HSE06 either.", "r²SCAN can give a metal moments that are too large, or that the real one lacks, and can choose the wrong order."], "caution": "Some of these results are doubtful; see the notes after them.", "structure": {"cell": {"a": 8.32, "c": 9.986}, "sites": [["Co", "9d", 0.5, 0, 0.5], ["Se", "6c", 0, 0, 0.123], ["Se", "18f", 0.0088, 0.2601, 0.3715]], "relaxed_in": "r²SCAN", "starting_structure": "a calculated one, made by putting other elements into a structure from the Materials Project or the Crystallography Open Database and relaxing it with the learned potential PET-OMat"}, "values": {"curie_temperature_K": 130, "mean_field_temperature_K": 175, "curie_weiss_temperature_K": 175, "model_keeps_the_order": true, "magnon_bandwidth_meV": 402, "spin_wave_stiffness_meV_Å2": 1150, "exchange_stiffness_pJ_per_m": 2.3, "mean_spins_with_what_they_induce_μB": {"Co": 0.33}, "chief_couplings": [{"pair": "Co–Co", "distance_Å": 4.1, "neighbours": 4, "J_meV": -0.48}, {"pair": "Co–Co", "distance_Å": 4.16, "neighbours": 4, "J_meV": 8.5}, {"pair": "Co–Co", "distance_Å": 5.84, "neighbours": 6, "J_meV": {"from": 0.4, "to": 0.9}}, {"pair": "Co–Co", "distance_Å": 7.17, "neighbours": 8, "J_meV": 0.4}, {"pair": "Co–Co", "distance_Å": 7.21, "neighbours": 4, "J_meV": 0.9}, {"pair": "Co–Co", "distance_Å": 8.32, "neighbours": 2, "J_meV": -0.44}, {"pair": "Co–Co", "distance_Å": 8.32, "neighbours": 4, "J_meV": 0.39}]}, "ground_state": {"method": "r²SCAN", "program": "dft", "energy_above_hull_meV_per_atom": 11, "magnetic_order": "ferromagnetic"}, "notes_on_the_results": {"notes": ["In this calculation it is a metal.", "All of one atom's couplings add up to: Co +45.3 meV. The model fades them out between 12 and 24 Å, and each sum is of the faded ones, though the chief couplings are given whole.", "In the model this order is stable against every small turn, so no spiral, canting or other order lies lower.", "Moments this small change their size as they turn, which the model leaves out, so the temperatures may be wrong by a factor of two or more.", "The magnons are from linear spin-wave theory without anisotropy. Their stiffness is the geometric mean of three principal values that run from 480 to 1800 meV Å². The higher magnons would be broadened by the electrons' spin flips. The model holds these small moments at a fixed size, so its magnons may be far off.", "The response is on a k-mesh of 432 points, with a smearing of 0.1 eV.", "A metal's distant couplings converge slowly. In our test on 142 metals of up to 16 atoms, by the force theorem, a k-mesh 1.5 times as fine, with the couplings faded out by 36 Å, changed the mean-field temperature by a median 1%. It changed those stiffnesses and magnon speeds that we would give as values by a median 3%, and one in ten by over 14%, and it reversed the order's stability against small turns in 9 of the metals."]}, "run_times": {"this_property": ["r²SCAN single point (11 atoms, 81 k-points, spin-polarised, light settings): 14 s on 4 vCPUs (AMD EPYC).", "r²SCAN single point with exchange couplings (11 atoms, 432 k-points, spin-polarised): 8.4 min on 16 vCPUs (Intel Xeon).", "UppASD, classical Heisenberg Monte Carlo temperature scan with the model's ground state and spin waves (3 spins and 1,293 couplings per cell, supercells of some thousands of spins): 4.3 min on 2 vCPUs (AMD EPYC).", "Together these used 2.4 vCPU-hours."]}}